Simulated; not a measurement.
{"formula": "Rb2SiTeSe2", "space_group": "C2/m", "property": "band gap", "method": {"name": "HSE06, without phonons or spin–orbit coupling, but for the values that name the coupling", "program": "dft", "known_error": "In our tests on 150 semiconductors to which it gave 1 to 4 eV, HSE06 missed the measured gap by 0.3 eV on average, and was up to about 1 eV too narrow in ionic ones."}, "notes": ["HSE06's band edges were sought on its k-mesh, at points where the ground state's bands lie at or near their edges, and where its own levels pointed to a narrower gap. So a place that symmetry doesn't fix is usually taken from those bands, and is only rough.", "The change that spin–orbit coupling makes to the gap is from HSE06 made self-consistent with it.", "In our tests on 16 gaps under 4 eV, HSE06 with the coupling was 0.2 eV narrower than measured on average, and it can be 1 eV narrower in an ionic crystal.", "Coordinates of k are in the reciprocal axes of the conventional cell."], "structure": {"cell": {"a": 13.928, "b": 7.215, "c": 10.182, "beta": 124.95}, "sites": [["Rb", "4i", 0.0775, 0, 0.3647], ["Rb", "4i", 0.2834, 0, 0.1611], ["Si", "4i", 0.3846, 0, 0.8224], ["Te", "4i", 0.3971, 0, 0.5912], ["Se", "4g", 0, 0.2586, 0], ["Se", "4i", 0.2079, 0, 0.7742]], "relaxed_in": "r²SCAN+rVV10", "starting_structure": "a calculated one from the Open Quantum Materials Database"}, "values": {"band_gap_eV": 2.38, "gap_type": "indirect", "valence_top_at": "zone-boundary point k = (1, 0, 0)", "conduction_bottom_at": "zone-boundary point k = (1, 0, −0.5)", "least_direct_gap_eV": 2.65, "least_direct_gap_at": "near k = (0.89, 0, −0.34)", "band_gap_with_spin_orbit_eV": 2.32, "least_direct_gap_with_spin_orbit_eV": 2.49}, "ground_state": {"method": "r²SCAN+rVV10", "program": "dft", "energy_above_hull_meV_per_atom": 1, "band_gap_eV": 1.87, "band_gap_with_spin_orbit_eV": 1.82, "magnetic_order": "none"}, "run_times": {"this_property": ["HSE06 single point with band energies, 2 runs (12 atoms): 18 s (12 k-points, bands at 2 k-points) and 23 s (30 k-points, bands at 5 k-points) on 16 vCPUs (Intel Xeon).", "HSE06+SOC single point with band energies (12 atoms, 12 k-points, bands at 2 k-points): 1.8 min on 32 vCPUs (Intel Xeon).", "Together these used 67 vCPU-minutes."]}}